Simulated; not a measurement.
{"formula": "CrMnGaC", "space_group": "R3m", "property": "electric field gradients and quadrupole couplings", "method": {"name": "r²SCAN", "program": "dft", "known_error": "In our tests on 74 crystals, none a known magnet or with a U, 83 quadrupole couplings lay typically 10% from the measured ones, but small ones can be far off, and in four salts with nearly degenerate d orbitals Fe's Mössbauer splittings were mostly 1.6 to 3 times too large."}, "notes": ["The gradients are for atoms at rest. Vzz is the tensor's principal value of largest size. A coupling is the size of eQVzz/h, for the isotope's tabulated quadrupole moment Q (Stone, IAEA, INDC(NDS)-0833, 2021).", "The gradients are those of the magnetic state, whose order, uneven filling of the orbitals or slight distortion can give a site a gradient or an asymmetry that the structure's symmetry forbids. Where it makes a site's atoms differ, the largest is given. An NQR line leaves out the hyperfine field of that order, which would split it.", "The remaining notes are on the crystal's structure and ground state.", "r²SCAN puts the magnetic metals Cr, Fe and Co too low in energy beside many of their compounds, so one that has been made can seem unstable, most of all where that element is among its competing phases.", "r²SCAN can give a metal moments that are too large, or that the real one lacks, and can choose the wrong order."], "caution": "Some of these results are doubtful; see the notes after them.", "values": {"sites": {"Cr": {"Vzz_1e21_V_per_m2": 1.53, "asymmetry": 0.0, "isotope": "53Cr", "quadrupole_coupling_size_MHz": 5.56, "highest_NQR_line_MHz": 2.78}, "Mn": {"Vzz_1e21_V_per_m2": 0.84, "asymmetry": 0.0, "isotope": "55Mn", "quadrupole_coupling_size_MHz": 6.73, "highest_NQR_line_MHz": 2.02}, "Ga": {"Vzz_1e21_V_per_m2": -10.8, "asymmetry": 0.0, "Vzz_axis": "along c", "isotope": "69Ga", "quadrupole_coupling_size_MHz": 44.8, "highest_NQR_line_MHz": 22.4}, "C": {"Vzz_1e21_V_per_m2": 0.7, "asymmetry": 0.0}}}, "structure": {"cell": {"a": 2.91, "c": 18.644}, "sites": [["Cr", "3a", 0, 0, 0], ["Mn", "3a", 0, 0, 0.2204], ["Ga", "3a", 0, 0, 0.7762], ["C", "3a", 0, 0, 0.6131]], "relaxed_in": "r²SCAN", "starting_structure": "a calculated one from the Alexandria database"}, "ground_state": {"method": "r²SCAN", "program": "dft", "energy_above_hull_meV_per_atom": 38, "magnetic_order": "antiferromagnetic", "kind_of_order_is_decided_in_this_method": false}, "notes_on_the_results": {"notes": ["By Löwdin's projections, Ga's p orbital along the axis of Vzz holds 0.98 electrons, and the two across it 0.68 each on average. These counts move charge from anions to cations, so they compare only between sites with like neighbours, and to about 0.03 electron. In our tests such counts followed large changes of a gradient, but not always those of about 10%.", "At Cr, Mn and C, a coarser mesh of k-points may change the gradient by up to a quarter, or by 0.04 × 10²¹ V/m² where it is small.", "The remaining notes are on the crystal's structure and ground state.", "The magnetic order is undecided, since the lowest states are too close to rank with confidence."]}, "run_times": {"this_property": ["r²SCAN single point with electric field gradients, 2 runs (8 atoms, spin-polarised): 1.7 min (5,488 k-points) and 2.1 min (2,312 k-points) on 16 vCPUs (Intel Xeon).", "r²SCAN single point (8 atoms, 2,888 k-points, spin-polarised): 59 s on 16 vCPUs (AMD EPYC).", "Together these used 77 vCPU-minutes."]}}